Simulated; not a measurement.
{"formula": "Ca3Cr2O7", "space_group": "Cmc2_1", "property": "effective masses", "method": {"name": "r²SCAN+U without spin–orbit coupling or phonons, as the bare bands' conductivity masses, averaged over each edge's carriers at 300 K", "program": "The DFT code and BoltzTraP2 26.3.1"}, "notes": ["A carrier's mass is the harmonic mean over directions.", "The distance to the next band is the least at one k-point, among the states within 0.1 eV of the edge.", "The moments are held in their order, which a real crystal may have lost at 300 K. Another order, even of nearly the same energy, can halve or double a heavy mass.", "Values are capped at 50 mₑ. A heavier mass is only rough, and the interpolation's noise can make it far too light.", "These masses can depend strongly on the U, and with the same U two codes differed by a quarter in one of our tests. Real carriers in such a crystal may hop as small polarons, which are left out.", "Coordinates of k are in the reciprocal axes of the conventional cell.", "The remaining notes are on the crystal's structure and ground state.", "r²SCAN+U can choose the wrong magnetic order, or give one to a crystal that really has none."], "caution": "Some of these results are doubtful; see the notes after them.", "values": {"electron_mass_mₑ": 18, "electron_masses_by_direction_mₑ": {"along a": 15, "along b": 19, "along c": 19}, "electron_density_of_states_mass_mₑ": 10, "effective_density_of_conduction_states_at_300_K_per_cm3": 8.1e+20, "conduction_bottom_at": "zone-boundary point k = (0.5, 0.5, 0)", "distance_to_the_next_conduction_band_of_its_spin_eV": 0.0, "hole_mass_mₑ": 4.0, "hole_masses_by_direction_mₑ": {"along b": 2.7, "along c": 2.7, "along a": "over 50"}, "hole_density_of_states_mass_mₑ": 8.3, "effective_density_of_valence_states_at_300_K_per_cm3": 6e+20, "valence_top_at": "near k = (0.5, 0.5, 0.45)", "distance_to_the_next_valence_band_of_its_spin_eV": 0.0}, "structure": {"cell": {"a": 19.051, "b": 5.35, "c": 5.308}, "sites": [["Ca", "4a", 0, 0.2449, 0], ["Ca", "8b", 0.1848, 0.2392, 0.0516], ["Cr", "8b", 0.0986, 0.2518, 0.5296], ["O", "4a", 0, 0.309, 0.5359], ["O", "8b", 0.0858, 0.036, 0.2531], ["O", "8b", 0.1084, 0.4639, 0.805], ["O", "8b", 0.1964, 0.201, 0.5179]], "relaxed_in": "r²SCAN+U (U = 1 eV on Cr)", "starting_structure": "a calculated one from the Materials Project"}, "ground_state": {"method": "r²SCAN+U", "program": "dft", "energy_above_hull_meV_per_atom": 35, "magnetic_order": "antiferromagnetic"}, "notes_on_the_results": {"notes": ["Holes, whose edge lies at a point near k = (0.5, 0.5, 0.45): 2.69 mₑ along b, 2.71 along c and 310 along a, with a harmonic mean of 4.03. Their density-of-states mass, with all bands and valleys, is 8.26 mₑ. At the edge's own wavevector, the next band of its spin lies 0.01 eV lower. Among the states within 0.1 eV of the edge, that vertical distance falls to zero.", "The gap of these bands, 0.75 eV, is well under HSE06's, 2.41, but HSE06 can overstate the gaps of such compounds, so either may be the nearer.", "The remaining notes are on the crystal's structure and ground state.", "In our tests on oxides of tetravalent or pentavalent Cr, so narrow a gap in r²SCAN with a U was typically a quarter of HSE06's. So it may be several times too narrow, though the only one that we could set against measurement was too wide."], "on_the_method": {"known_error": "We have no test on magnets or on bands as narrow as its electrons' and holes', whose masses depend strongly on the functional and the U, and whose real carriers often hop as small polarons."}}, "run_times": {"this_property": ["r²SCAN+U single point with band energies, 5 runs (24 atoms, 144 k-points, spin-polarised): from 47 s (bands at 56 k-points) to 3.1 min (bands at 320 k-points) on 16 vCPUs (AMD EPYC), summing to 9.2 min.", "BoltzTraP2, band interpolation and Boltzmann transport (24 atoms, 12 bands, 384 irreducible k-points): 8 s on 4 vCPUs (AMD EPYC).", "Together these used 2.5 vCPU-hours."]}}